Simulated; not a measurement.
{"formula": "Nb3SeIBr3Cl3", "space_group": "P3m1", "property": "orbital make-up of the electronic states", "method": {"name": "r²SCAN+rVV10, with Löwdin's projections of the states", "program": "our DFT code", "known_error": "In our tests on 61 crystals, our DFT code and VASP agreed within 0.05 eV on a centre and 1 point on a share nine times in ten, but another choice of orbitals often changes a share by 10 to 60% of itself, and typically moves a centre by 0.1 eV, or by 0.3 for an early metal's d and 0.7 for a metal's p."}, "notes": ["Our DFT code projects the states on free atoms' orbitals, made orthogonal by Löwdin's method, and our own script averages over energy, so counts and shares are approximate.", "A shell's centre is the mean energy of the middle 80% of its filled states, over all its element's atoms, and its marks are the means around their 10% and 90% points. Its count includes its share of the bonds, so a formally empty shell has one too.", "Energies are from the valence-band top, and states are counted down to −17 eV. A shell may have gaps between its marks, so its centre is a mean and needn't be a level. Weight in a distant band can pull a mark far out, and the centre too.", "The shares of the highest filled and the lowest empty state are means over any states that are degenerate with them. Those within 0.3 eV can differ, since a flatter band nearby can outweigh that state.", "The rest of the states lies in shells that aren't named, such as most elements' outer s, or in no orbital, as between the atoms. Most metals' empty p shells aren't projected on, so their neighbours' counts and shares take in part of that weight.", "These states are calculated without spin–orbit coupling, which would split Br 4p, I 5p and Se 4p."], "caution": "The crystal's structure or ground state is in some doubt; see the notes after the results.", "structure": {"cell": {"a": 7.133, "c": 6.388}, "sites": [["Nb", "3d", 0.1338, 0.8662, 0], ["Se", "1a", 0, 0, 0.2986], ["I", "1b", "1/3", "2/3", 0.739], ["Br", "3d", 0.502, 0.498, 0.22], ["Cl", "3d", 0.8375, 0.1625, 0.7574]], "relaxed_in": "r²SCAN+rVV10", "starting_structure": "a calculated one from the Open Quantum Materials Database"}, "values": {"filled_shells": {"Nb 4d": {"electrons_per_atom": 4.0, "centre_eV": -2.57, "lower_mark_eV": null, "upper_mark_eV": -0.1}, "Se 4p": {"electrons_per_atom": 4.2, "centre_eV": -2.62, "lower_mark_eV": -4.5, "upper_mark_eV": -1.0}, "I 5p": {"electrons_per_atom": 5.2, "centre_eV": -2.68, "lower_mark_eV": -4.9, "upper_mark_eV": -1.5}, "Br 4p": {"electrons_per_atom": 5.3, "centre_eV": -3.11, "lower_mark_eV": -4.7, "upper_mark_eV": -1.6}, "Cl 3p": {"electrons_per_atom": 5.2, "centre_eV": -4.73, "lower_mark_eV": -5.7, "upper_mark_eV": -2.9}}, "shares_within_0.3_eV_of_the_valence_band_top_percent": {"Nb 4d": 80, "Br 4p": 7, "Se 4p": 5, "Cl 3p": 3, "I 5p": 2, "the rest": 2}, "shares_within_0.3_eV_of_the_conduction_band_bottom_percent": {"Nb 4d": 71, "Cl 3p": 18, "Br 4p": 5, "Se 4p": 2, "the rest": 4}, "shares_of_the_highest_filled_state_percent": {"Nb 4d": 78, "Br 4p": 9, "Se 4p": 5, "I 5p": 3, "Cl 3p": 2, "the rest": 3}, "shares_of_the_lowest_empty_state_percent": {"Nb 4d": 72, "Cl 3p": 18, "Br 4p": 4, "Se 4p": 1, "the rest": 4}}, "ground_state": {"method": "r²SCAN+rVV10", "program": "our DFT code", "energy_above_hull_meV_per_atom": 0, "magnetic_order": "none"}, "notes_on_the_results": {"notes": ["Part of Nb 4d lies far down, among the s bands, which pull its lower mark down to −8.1 eV, so that isn't given as a value.", "The remaining notes are on the crystal's structure and ground state.", "At its size, the gap in r²SCAN+rVV10 is typically 20 to 40% too narrow, by our tests, and can be under half the real one."]}, "run_times": {"this_property": ["Our DFT code, r²SCAN+rVV10 single point with density of states (11 atoms, 5×5×5 k-mesh, 9×9×9 k-mesh for the density of states): 40 s on 16 vCPUs (Intel Xeon)."]}}